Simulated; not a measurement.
{"formula": "Ba6Au2P", "space_group": "Pnnm", "property": "relaxed structure and formation energy", "method": {"name": "r²SCAN", "program": "dft", "known_error": "On alloys and other crystals with few anions or none in our tests, it missed measured formation enthalpies by 0.05 eV per atom and volumes by 1.5% on average. Its competing phases and elements may have used any of our builds. Put on one zero, their energies agreed within 0.13 meV per atom in nine of ten, but about one magnetic run in fifty ended in another state."}, "notes": ["A learned potential took the relaxation's first steps, and DFT finished it. No distortion of lower symmetry was looked for, except any that an order of spins or orbitals brings, so the crystal may be unstable against one.", "The values with spin–orbit coupling rest on a further run, with no atom moved. All the others leave it out.", "The hull is built from a list of measured and predicted phases of these elements, in the same method. Most of those were relaxed by a learned potential and then loosely by DFT, which in a few left the potential's cell as it was.", "In our tests the cohesive energies of 22 transition metals missed by 0.4 eV per atom on average, and a compound carries its elements' errors in proportion.", "The states at the Fermi level are averaged over about 0.1 eV.", "A label such as Ba1 counts that element's sites, in the structure's order.", "The formation energy is relative to bcc Ba, fcc Au and black P (measured enthalpies usually start from red P or else from white P, which lies higher).", "Our list of phases has no other structure of this formula, so none was compared."], "structure": {"cell": {"a": 7.745, "b": 8.203, "c": 13.889}, "sites": [["Ba", "4g", 0.224, 0.1733, 0], ["Ba", "8h", 0.2332, 0.6627, 0.1618], ["Au", "4e", 0, 0, 0.1762], ["P", "2c", 0, 0.5, 0]], "relaxed_in": "r²SCAN", "before_relaxation": {"source": "a calculated one from the Alexandria database", "space_group": "Pnnm", "cell": {"a": 7.716, "b": 8.256, "c": 13.988}, "sites": [["Ba", "4g", 0.227, 0.1743, 0], ["Ba", "8h", 0.2353, 0.6628, 0.1608], ["Au", "4e", 0, 0, 0.1754], ["P", "2c", 0, 0.5, 0]]}}, "values": {"formation_energy_eV_per_atom": -0.682, "energy_above_hull_meV_per_atom": 41, "cohesive_energy_eV_per_atom": 3.18, "band_gap_eV": 0.0, "states_at_fermi_level_per_eV_per_atom": 0.82, "unenhanced_sommerfeld_coefficient_mJ_per_K2_per_mol_of_atoms": 1.93, "density_g_per_cm3": 4.7, "volume_Å3_per_atom": 49.02, "magnetic_order": "none", "formation_energy_with_spin_orbit_eV_per_atom": -0.681, "band_gap_with_spin_orbit_eV": 0.0, "states_at_fermi_level_with_spin_orbit_per_eV_per_atom": 0.86, "dimensions_of_bonding": 3, "is_polar": false, "nearest_neighbours_Å": {"Ba–P": 3.18, "Ba–Au": 3.31}, "neighbours": {"Ba1": "1 P at 3.19 Å and 2 Au at 3.32 Å", "Ba2": "1 P at 3.18 Å and 2 Au at 3.31 and 3.33 Å", "Au": "6 Ba (2 at 3.31, 2 at 3.32 and 2 at 3.33 Å) [octahedron, angles 83 to 95°]", "P": "6 Ba (4 at 3.18 and 2 at 3.19 Å) [PBa₆ octahedron]"}, "lowest_mixture_of_other_formulas": [{"formula": "Ba2Au", "space_group": "Fd-3m", "share_of_atoms": 0.5, "formation_energy_eV_per_atom": -0.562, "structure_is_from": "Alexandria"}, {"formula": "Ba3P2", "space_group": "I-42d", "share_of_atoms": 0.278, "formation_energy_eV_per_atom": -1.243, "structure_is_from": "the Materials Project"}, {"formula": "Ba3Au", "space_group": "P6_322", "share_of_atoms": 0.222, "formation_energy_eV_per_atom": -0.436, "structure_is_from": "our own calculations"}], "energy_above_that_mixture_meV_per_atom": 41}, "notes_on_the_results": {"notes": ["No moments survive from a start with parallel spins."]}, "run_times": {"relaxation_and_ground_state": ["The learned potential PET-MAD, first guess at the structure, which DFT may not use (18 atoms): 15 s on 4 vCPUs (AMD EPYC).", "r²SCAN single point, 2 runs (18 atoms): 54 s (48 k-points, light settings) and 2.9 min (18 k-points, spin-polarised) on 4 vCPUs (Intel Xeon).", "r²SCAN single point (18 atoms, 48 k-points, spin-polarised, light settings): 30 s on 16 vCPUs (AMD EPYC).", "r²SCAN relaxation, 2 runs (18 atoms): 36 s (108 k-points, 2 steps) and 46 s (48 k-points, 6 steps) on 16 vCPUs (Intel Xeon).", "r²SCAN single point with band energies (18 atoms, 75 k-points, bands at 86 k-points): 25 s on 16 vCPUs (AMD EPYC).", "r²SCAN single point with density of states (18 atoms, 24 k-points, 192-point k-mesh for the density of states): 22 s on 16 vCPUs (AMD EPYC).", "r²SCAN+SOC single point with density of states (18 atoms, 24 k-points, 192-point k-mesh for the density of states): 1.7 min on 16 vCPUs (Intel Xeon).", "Together these used 86 vCPU-minutes."]}}